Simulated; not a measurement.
{"series": "Wet etching by H₂O₂, as an oxidant, with 4 further water molecules: Si–H, with H or SiH₃ on the centre", "what_changes": "the number of SiH₃ groups on the centre", "about": "These values are gathered from the members' own records, and the series may have further members that aren't given here. A pair of members is compared in the methods that have both. The methods disagree on it if two put it in opposite orders, each by more than any stated margin, and it's otherwise too close to tell if one is within that margin. Signs are counted likewise. A percentage is null where the mean size is within the margin. Agreement between methods doesn't show that they're right.", "quantities": [{"quantity": "the free-energy barrier at 25 °C, in kJ/mol, as the largest rise from the separate reactants, their complex or an intermediate", "methods_and_checks": ["Each cluster is a free molecule, whose name gives the bond that breaks after a dash, or as atoms 1 and 2 of its SMILES, and one step's rate isn't a film's etch rate. The functionals' values are def2-TZVPD single points by PySCF 2.15.1, in SMD water unless another continuum is named, on B3LYP-D4's structures, which a learned potential proposed, and with B3LYP-D4's vibrations. Any CCSD(T) is Psi4 1.11's DLPNO, with MP2's correction to the basis limit and ωB97M-V's solvation. The separate reactants are the cluster alone, and the etchant with its waters, each at 1 mol/L but for water, which is pure. Every method's barrier is along the path whose top is the lowest found by ωB97M-V, though it may start from a minimum beside that path, and every method's highest free energy is on that same path, which needn't be the lowest by the other methods. These calculations missed their check against measurements. ωB97M-V's barriers are 13 kJ/mol (17%) off on average for molecules in water, and order 49 of 53 clearly different pairs rightly, but its differences are about as far off as the measured ones are large. Against films' etch rates it's 27 kJ/mol (30%) off for Si, Ge and their compounds, and 44 (54%) too low for metals' oxides. It orders only 24 of 35 clear pairs of films rightly, and wrongly makes nitride faster than silica in dilute HF, and Ge slower than Si in H₂O₂.", "In our oxidations by peroxides, ωB97M-V is on average 14 kJ/mol (about 12% of the barrier) above CCSD(T) at 100 highest saddles whose O–O is over 1.7 Å, by up to 49, but on average level with it at 292 shorter ones. So a barrier with a long O–O is probably too high, and its choice between two mechanisms with unlike O–O lengths is unreliable.", "The products' complex is the lowest oxidised form that was found, which may lie further steps beyond the last saddle."], "members": [{"member": "SiH(SiH₃)₂–H", "note": "Oxidation in several steps.", "ωB97M-V": 145.0, "PBE0-D3(BJ)": 129.6, "r²SCAN-D4": 100.9, "LC-ωPBE-D3(BJ)": 164.9, "CCSD(T)": 145.4, "ωB97M-V in C-PCM": 146.3}, {"member": "Si(SiH₃)₃–H", "note": "Oxidation in several steps.", "ωB97M-V": 145.9, "PBE0-D3(BJ)": 131.2, "r²SCAN-D4": 102.9, "LC-ωPBE-D3(BJ)": 165.7, "ωB97M-V in C-PCM": 148.5}], "agreement": {"margin": 4.0, "all methods": {"on_each_member's_sign": {"agree": 2, "disagree": 0}, "on_each_pair's_order": {"agree": 0, "disagree": 0, "too_close_to_tell": 1}}, "PBE0-D3(BJ) against ωB97M-V": {"on_each_member's_sign": {"agree": 2, "disagree": 0}, "on_each_pair's_order": {"agree": 0, "disagree": 0, "too_close_to_tell": 1}, "mean_difference": -15.1, "mean_absolute_difference_as_percent_of_the_mean_size": 10.3, "mean_absolute_difference_in_changes_between_members_as_percent_of_their_mean_size": null}, "r²SCAN-D4 against ωB97M-V": {"on_each_member's_sign": {"agree": 2, "disagree": 0}, "on_each_pair's_order": {"agree": 0, "disagree": 0, "too_close_to_tell": 1}, "mean_difference": -43.5, "mean_absolute_difference_as_percent_of_the_mean_size": 29.9, "mean_absolute_difference_in_changes_between_members_as_percent_of_their_mean_size": null}, "LC-ωPBE-D3(BJ) against ωB97M-V": {"on_each_member's_sign": {"agree": 2, "disagree": 0}, "on_each_pair's_order": {"agree": 0, "disagree": 0, "too_close_to_tell": 1}, "mean_difference": 19.8, "mean_absolute_difference_as_percent_of_the_mean_size": 13.6, "mean_absolute_difference_in_changes_between_members_as_percent_of_their_mean_size": null}, "ωB97M-V in C-PCM against ωB97M-V": {"on_each_member's_sign": {"agree": 2, "disagree": 0}, "on_each_pair's_order": {"agree": 0, "disagree": 0, "too_close_to_tell": 1}, "mean_difference": 1.95, "mean_absolute_difference_as_percent_of_the_mean_size": 1.3, "mean_absolute_difference_in_changes_between_members_as_percent_of_their_mean_size": null}}}, {"quantity": "the path's highest free energy above the separate reactants at 25 °C, in kJ/mol", "methods_and_checks": ["Each cluster is a free molecule, whose name gives the bond that breaks after a dash, or as atoms 1 and 2 of its SMILES, and one step's rate isn't a film's etch rate. The functionals' values are def2-TZVPD single points by PySCF 2.15.1, in SMD water unless another continuum is named, on B3LYP-D4's structures, which a learned potential proposed, and with B3LYP-D4's vibrations. Any CCSD(T) is Psi4 1.11's DLPNO, with MP2's correction to the basis limit and ωB97M-V's solvation. The separate reactants are the cluster alone, and the etchant with its waters, each at 1 mol/L but for water, which is pure. Every method's barrier is along the path whose top is the lowest found by ωB97M-V, though it may start from a minimum beside that path, and every method's highest free energy is on that same path, which needn't be the lowest by the other methods. These calculations missed their check against measurements. ωB97M-V's barriers are 13 kJ/mol (17%) off on average for molecules in water, and order 49 of 53 clearly different pairs rightly, but its differences are about as far off as the measured ones are large. Against films' etch rates it's 27 kJ/mol (30%) off for Si, Ge and their compounds, and 44 (54%) too low for metals' oxides. It orders only 24 of 35 clear pairs of films rightly, and wrongly makes nitride faster than silica in dilute HF, and Ge slower than Si in H₂O₂.", "In our oxidations by peroxides, ωB97M-V is on average 14 kJ/mol (about 12% of the barrier) above CCSD(T) at 100 highest saddles whose O–O is over 1.7 Å, by up to 49, but on average level with it at 292 shorter ones. So a barrier with a long O–O is probably too high, and its choice between two mechanisms with unlike O–O lengths is unreliable.", "The products' complex is the lowest oxidised form that was found, which may lie further steps beyond the last saddle."], "members": [{"member": "SiH(SiH₃)₂–H", "ωB97M-V": 145.0, "PBE0-D3(BJ)": 129.6, "r²SCAN-D4": 100.9, "LC-ωPBE-D3(BJ)": 164.9, "CCSD(T)": 145.4, "ωB97M-V in C-PCM": 146.3}, {"member": "Si(SiH₃)₃–H", "ωB97M-V": 145.9, "PBE0-D3(BJ)": 131.2, "r²SCAN-D4": 102.9, "LC-ωPBE-D3(BJ)": 165.7, "ωB97M-V in C-PCM": 148.5}], "agreement": {"margin": 4.0, "all methods": {"on_each_member's_sign": {"agree": 2, "disagree": 0}, "on_each_pair's_order": {"agree": 0, "disagree": 0, "too_close_to_tell": 1}}, "PBE0-D3(BJ) against ωB97M-V": {"on_each_member's_sign": {"agree": 2, "disagree": 0}, "on_each_pair's_order": {"agree": 0, "disagree": 0, "too_close_to_tell": 1}, "mean_difference": -15.1, "mean_absolute_difference_as_percent_of_the_mean_size": 10.3, "mean_absolute_difference_in_changes_between_members_as_percent_of_their_mean_size": null}, "r²SCAN-D4 against ωB97M-V": {"on_each_member's_sign": {"agree": 2, "disagree": 0}, "on_each_pair's_order": {"agree": 0, "disagree": 0, "too_close_to_tell": 1}, "mean_difference": -43.5, "mean_absolute_difference_as_percent_of_the_mean_size": 29.9, "mean_absolute_difference_in_changes_between_members_as_percent_of_their_mean_size": null}, "LC-ωPBE-D3(BJ) against ωB97M-V": {"on_each_member's_sign": {"agree": 2, "disagree": 0}, "on_each_pair's_order": {"agree": 0, "disagree": 0, "too_close_to_tell": 1}, "mean_difference": 19.8, "mean_absolute_difference_as_percent_of_the_mean_size": 13.6, "mean_absolute_difference_in_changes_between_members_as_percent_of_their_mean_size": null}, "ωB97M-V in C-PCM against ωB97M-V": {"on_each_member's_sign": {"agree": 2, "disagree": 0}, "on_each_pair's_order": {"agree": 0, "disagree": 0, "too_close_to_tell": 1}, "mean_difference": 1.95, "mean_absolute_difference_as_percent_of_the_mean_size": 1.3, "mean_absolute_difference_in_changes_between_members_as_percent_of_their_mean_size": null}}}, {"quantity": "the free energy of the whole reaction with the neutral reagent, between separate molecules with no explicit water at 25 °C, in kJ/mol", "methods_and_checks": ["Each cluster is a free molecule, whose name gives the bond that breaks after a dash, or as atoms 1 and 2 of its SMILES, and one step's rate isn't a film's etch rate. The functionals' values are def2-TZVPD single points by PySCF 2.15.1, in SMD water unless another continuum is named, on B3LYP-D4's structures, which a learned potential proposed, and with B3LYP-D4's vibrations. Any CCSD(T) is Psi4 1.11's DLPNO, with MP2's correction to the basis limit and ωB97M-V's solvation. The separate reactants are the cluster alone, and the etchant with its waters, each at 1 mol/L but for water, which is pure.", "Against eight measured equilibria, ωB97M-V's net reactions are 28 kJ/mol (109%) too favourable for the four in which HF replaces a borate's OH, and 6 (47%) off on average for the rest."], "members": [{"member": "SiH(SiH₃)₂–H", "ωB97M-V": -398.8, "PBE0-D3(BJ)": -393.0, "r²SCAN-D4": -395.1, "LC-ωPBE-D3(BJ)": -399.4, "CCSD(T)": -409.6, "ωB97M-V in C-PCM": -396.2}, {"member": "Si(SiH₃)₃–H", "ωB97M-V": -391.8, "PBE0-D3(BJ)": -385.7, "r²SCAN-D4": -387.7, "LC-ωPBE-D3(BJ)": -392.3, "CCSD(T)": -401.8, "ωB97M-V in C-PCM": -389.2}], "agreement": {"margin": 4.0, "all methods": {"on_each_member's_sign": {"agree": 2, "disagree": 0}, "on_each_pair's_order": {"agree": 1, "disagree": 0}}, "PBE0-D3(BJ) against ωB97M-V": {"on_each_member's_sign": {"agree": 2, "disagree": 0}, "on_each_pair's_order": {"agree": 1, "disagree": 0}, "mean_difference": 5.95, "mean_absolute_difference_as_percent_of_the_mean_size": 1.5, "mean_absolute_difference_in_changes_between_members_as_percent_of_their_mean_size": 4.3}, "r²SCAN-D4 against ωB97M-V": {"on_each_member's_sign": {"agree": 2, "disagree": 0}, "on_each_pair's_order": {"agree": 1, "disagree": 0}, "mean_difference": 3.9, "mean_absolute_difference_as_percent_of_the_mean_size": 1.0, "mean_absolute_difference_in_changes_between_members_as_percent_of_their_mean_size": 5.7}, "LC-ωPBE-D3(BJ) against ωB97M-V": {"on_each_member's_sign": {"agree": 2, "disagree": 0}, "on_each_pair's_order": {"agree": 1, "disagree": 0}, "mean_difference": -0.55, "mean_absolute_difference_as_percent_of_the_mean_size": 0.1, "mean_absolute_difference_in_changes_between_members_as_percent_of_their_mean_size": 1.4}, "CCSD(T) against ωB97M-V": {"on_each_member's_sign": {"agree": 2, "disagree": 0}, "on_each_pair's_order": {"agree": 1, "disagree": 0}, "mean_difference": -10.4, "mean_absolute_difference_as_percent_of_the_mean_size": 2.6, "mean_absolute_difference_in_changes_between_members_as_percent_of_their_mean_size": 11.4}, "ωB97M-V in C-PCM against ωB97M-V": {"on_each_member's_sign": {"agree": 2, "disagree": 0}, "on_each_pair's_order": {"agree": 1, "disagree": 0}, "mean_difference": 2.6, "mean_absolute_difference_as_percent_of_the_mean_size": 0.7, "mean_absolute_difference_in_changes_between_members_as_percent_of_their_mean_size": 0.0}}}]}